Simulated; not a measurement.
{"film": "amorphous In–Ga–Zn oxide (In:Ga:Zn = 1:3:2)", "defect": "one H in an oxygen vacancy", "series": "Single H atoms in oxygen vacancies in amorphous In–Ga–Zn oxide (In:Ga:Zn = 1:3:2), from site to site", "method": "Plane-wave PAW DFT in our DFT code, at the one k-point (¼, ¼, ¼) and at the film's own fixed lattice. r²SCAN found the structures, with the middle of a smooth cutoff at 330 eV in the searches and then at 540 eV. HSE06, DD-PBE0 and HISS are single points at those structures, at 510 eV. DD-PBE0 has 1/ε∞ = 0.294 of exact exchange, by the film's calculated ε∞, and HISS is a double range-separated hybrid. An even number of electrons was relaxed without spin, and then tested for a lower magnetic state in r²SCAN, but in the hybrids only at saddles with a narrow gap. \"HSE06, relaxed\" is no single point, but has each structure converged again in HSE06. At each charge DFT relaxed starting structures about the site, and for a full shell that stayed there a learned potential proposed more. The lowest form at the site was taken, which needn't be the lowest in the cell. Where hops were searched, it then settled, step by step, into any lower minimum that it reaches with its electrons kept, either over less than 0.2 eV or, if that minimum is no hop away, by a way no higher than its lowest hop. Values are for the settled form unless they say otherwise. Only forms with the H on metal were searched, and a hydroxyl beside trapped electrons may lie lower. Further electrons count as the defect's if a metal within 4.2 Å of the H has a good share of them, so their trap may be a new bond beside it. Some starts at −1 moved metals or an O by 1 to 3 Å to make room for one, and how fast such a form arises is unknown. The learned potential followed up only the first round of those starts, and only where that gave a new or lower form. A formation energy has the Fermi level at the conduction edge, counts O from ½O₂ and H from ½H₂ at rest, and has Kumagai and Oba's correction for a charge's images. A level (q/q′) is the Fermi level at which those charges tie. Levels are counted from the same method's conduction edge in the perfect cell, with its atoms at rest, so a negative one is in the gap and a positive one in the band. That edge is at Γ, from a 2×2×2 mesh. Electrons that spread over more than a quarter of the atoms are the band's, and give no value. Atoms' shares and charges, lengths and harmonic wavenumbers are r²SCAN's. A free energy adds the ideal gas and three modes for each atom that comes or goes, and no other change in the film's vibrations or edges. To see whether the glass itself had relaxed, each full shell's form was undone, with any missing O put back in the best of up to 25 holes. A form one hop away wasn't, and may include such a gain. It's the end of one of the lowest few hops, and others may end lower. In, Ga and Zn count as bonded to O within 2.65, 2.35 and 2.5 Å, and to H within 2.45, 2.2 and 2.25. A bond to O is broken or made if it passes that by 0.15 Å on both sides. Coordinates are in Å from the O, the vacant site, the H or the middle of two H.", "film's_making": "The film is modelled by 8 cubic, periodic and stoichiometric cells of 168 atoms, with no surface and no hydrogen of their own. A learned potential cooled each from a melt, at 10 K/ps from 1,900 to 700 K, at no pressure. r²SCAN relaxed the cells to zero pressure, though a cube keeps a shear stress of about 1 GPa, and aged them: it put a vacancy (neutral, and +2) or a proton at each O, or a hydride beside each metal atom, relaxed, undid that and relaxed again, and kept any form that was over 0.04 eV lower with no O–O or metal–metal bond. A wider search can still find lower ones. A sputtered or ALD film isn't made so, and its structure may differ.", "known_errors": "At 34 sites r²SCAN's search was repeated with twice the effort and another seed. Of their 60 forms, 49 kept their energy within 0.05 eV. Seven came out lower, by up to 0.4 eV (about 30% of r²SCAN's gap), and four higher, by up to 0.75. Forms in five compositions were relaxed again in cells eight times as large, in r²SCAN at the lower cutoff and with no new search. Some bare vacancies then gave their electrons to the band, and fell by 0.4 to 1.5 eV (30% of r²SCAN's gap or more), so the small cell can hold forms that a film wouldn't. They were all three neutral ones whose filled level lay within 0.3 eV of the conduction edge, three of 13 from there to 0.7, and seven of nine at +1 within 0.6, but none of 13 deeper forms. With electrons kept at the defect, 39 levels moved by 0.05 eV (root mean square; 4% of that gap), and 81 formation energies by 0.06, but 20 others, in which more than five atoms move over 0.5 Å, by 0.18 (15%). At the same structures, 16 r²SCAN levels differed in VASP by 0.04 eV, and 40 formation energies by 0.07 (root mean squares; 3 and 5% of the gap). From each method's conduction edge, 29 levels lay on average 0.57 eV higher in r²SCAN than in the RPA with G₀W₀'s edge, and 0.40 higher in HSE06 (19 and 14% of G₀W₀'s gap). DD-PBE0's and HISS's differed from the RPA's by 2 and 5% of it (root mean squares), though their gaps are 17% wider. Those tests were made before starts that rearrange the film were added at −1. With about twice the starts, that form's energy then stayed within 0.05 eV at 11 of 16 sites, fell at two, by up to 0.7 eV (about half of r²SCAN's gap), and rose at three, by up to 0.5. In cells eight times as large, 20 forms with two electrons trapped beside one H were relaxed again too. Five of the nine whose filled level lay over r²SCAN's conduction edge or within 0.3 eV of it gave them to the band, but none of 11 deeper ones. With their electrons kept, their levels moved by 0.05 eV (root mean square; 3% of r²SCAN's gap). ", "lab_check": "We found no measured thermodynamic level or formation energy of this defect in an amorphous film, so those and their trends with composition are unchecked. In crystalline ZnO, r²SCAN makes H on an O site a shallow donor, as is observed. Five of hydrogen's harmonic wavenumbers in crystalline ZnO and In₂O₃ were 5.3% from measured ones in r²SCAN (root mean square, with the stretches' anharmonicity taken out), which just misses our bar of 5%. This defect's two were 8% low and 5% high. HSE06's gap of amorphous InGaZnO₄ is 21% under measured ones, and DD-PBE0's and HISS's are 8 to 9% over.", "cell": {"atoms": "In12 Ga36 Zn24 O96", "side_Å": 12.93, "film's_density_g/cm³": 5.48}, "site": "cell 7, site 155 (Ga3Zn), an O that was chosen at random, apart from its cell's others", "that_O_in_the_perfect_film": {"its_metals_(and_how_many_O_each_has)": "Ga at 1.88 Å (5 O), Ga at 2.04 Å (5 O), Ga at 2.07 Å (5 O), Zn at 2.21 Å (5 O)", "Bader_charge_e": -1.34, "electron's_potential_energy_over_the_mean_at_O_eV": 0.2}, "cell's_gap_eV": {"r²SCAN": 1.64, "HSE06": 2.83, "DD-PBE0": 3.98, "HISS": 3.75, "HSE06, relaxed": 2.88}, "calculated_static_permittivity_in_the_correction": 11.3, "charges": [{"charge": "+1", "starting_structures": "26", "hydrogen_is": "H on metal", "hydrogen": [{"nearest_O_Å": 2.451, "its_metals": "Ga at 1.62 Å (4 O)", "Bader_charge_e": -0.48}], "from_the_chosen_site_Å": 0.29, "film's_change": {"furthest_move": "Ga by 0.25 Å"}, "atoms_within_3.5_Å_xyz": "H 0.00 0.00 0.00; Ga -0.44 1.41 -0.66; Ga -0.43 -2.19 -0.33; Zn 2.30 -0.18 -0.62; Ga -1.43 -0.21 1.97; O -1.87 1.30 0.92; O 1.53 1.56 -1.13; O 1.40 -2.09 -0.62; O -1.62 -1.79 1.05; O -1.43 -1.55 -1.76; O 0.17 -0.45 2.89; O -1.00 1.58 -2.40; O 2.65 -0.82 1.26; Ga 1.91 0.45 2.50; O -0.25 3.19 -0.04; Zn 1.75 2.94 0.29", "H's_wavenumbers_cm⁻¹": [1648, 952, 622], "formation_energy_eV": {"r²SCAN": 3.37, "HSE06": 3.43, "DD-PBE0": 3.93, "HISS": 3.94, "HSE06, relaxed": 3.46}, "of_which_the_images'_correction_in_r²SCAN_eV": 0.12, "to_add_for_a_free_energy_eV": {"for its H, against 0.05 bar of H₂": {"100 °C": 0.31, "250 °C": 0.44}, "note": "Those two gases can't be in equilibrium together. In H₂, water sets a far lower potential for O, which wasn't calculated."}}, {"charge": "0", "starting_structures": "10, of which 7 gave electrons to the conduction band", "hydrogen_is": "H on metal", "hydrogen": [{"nearest_O_Å": 2.339, "its_metals": "Ga at 1.87 Å (5 O), Ga at 1.90 Å (4 O)", "Bader_charge_e": -0.54}], "trapped_electrons": {"of_the_highest_filled_level": "Ga with 3 O has 28% (and gains 0.48 e), Ga with 4 O has 10% (and gains 0.19 e)", "closest_of_those_metals": "Ga–Ga at 2.82 Å, against 3.25 in the perfect film"}, "from_the_chosen_site_Å": 0.67, "film's_change": {"furthest_move": "O by 1.16 Å", "move_over_0.5_Å": "1 O", "bonds_broken": "1 Ga–O", "bonds_made": "1 In–O and 1 Ga–O"}, "trapped_electrons'_Kohn–Sham_level_eV": {"r²SCAN": -0.57, "HSE06": -1.2, "DD-PBE0": -2.23, "HISS": -1.84, "HSE06, relaxed": -1.2}, "formation_energy_eV": {"r²SCAN": 5.19, "HSE06": 5.14, "DD-PBE0": 5.25, "HISS": 5.64, "HSE06, relaxed": 5.14}}, {"charge": "−1", "starting_structures": "121, of which 55 gave electrons to the conduction band, 6 trapped their charge elsewhere in the film and 5 went to another place or bonding", "hydrogen_is": "H on metal", "hydrogen": [{"nearest_O_Å": 2.477, "its_metals": "Ga at 1.66 Å (3 O), Zn at 2.22 Å (4 O)", "Bader_charge_e": -0.5}], "trapped_electrons": {"of_the_highest_filled_level": "Ga with 3 O has 20% (and gains 0.79 e), In with 5 O has 17% (and gains 0.59 e)", "closest_of_those_metals": "Ga–In at 2.58 Å, against 3.36 in the perfect film"}, "from_the_chosen_site_Å": 0.41, "film's_change": {"furthest_move": "O by 2.98 Å", "move_over_0.5_Å": "5 O, 1 In, 3 Zn and 2 Ga", "bonds_broken": "1 In–O, 2 Ga–O and 3 Zn–O", "bonds_made": "2 In–O, 2 Ga–O and 3 Zn–O"}, "H's_wavenumbers_cm⁻¹": [1517, 896, 589], "trapped_electrons'_Kohn–Sham_level_eV": {"r²SCAN": -1.15, "HSE06": -1.92, "DD-PBE0": -2.96, "HISS": -2.6, "HSE06, relaxed": -2.01}, "formation_energy_eV": {"r²SCAN": 4.95, "HSE06": 4.54, "DD-PBE0": 4.12, "HISS": 4.5, "HSE06, relaxed": 4.49}, "of_which_the_images'_correction_in_r²SCAN_eV": 0.12, "to_add_for_a_free_energy_eV": {"note": "Those two gases can't be in equilibrium together. In H₂, water sets a far lower potential for O, which wasn't calculated."}}], "level_(+1/−1)_from_the_conduction_edge_eV": {"r²SCAN": 0.79, "HSE06": 0.55, "DD-PBE0": 0.09, "HISS": 0.28, "HSE06, relaxed": 0.52}, "stable_charge_at_the_conduction_edge,_before_any_hop": {"r²SCAN": "+1", "HSE06": "+1", "DD-PBE0": "+1", "HISS": "+1", "HSE06, relaxed": "+1"}, "those_methods_agree_on_it": true, "formation_energy_of_this_site's_vacancy_with_no_H,_before_any_settling_elsewhere,_by_charge_eV": {"+2": {"r²SCAN": 3.79, "HSE06": 4.06, "DD-PBE0": 5.05, "HISS": 4.95, "HSE06, relaxed": 4.1}}, "energy_of_filling_it_from_H₂,_for_each_H,_with_electrons_at_the_conduction_edge_eV": {"from charge +2 to +1": {"r²SCAN": -0.42, "HSE06": -0.63, "DD-PBE0": -1.12, "HISS": -1.0, "HSE06, relaxed": -0.64}}, "notes": ["At charge 0, in r²SCAN, the highest filled level lies over the conduction edge or within 0.6 eV of it, so in a larger cell the band may take its electrons.", "At charge −1, a start whose charge was trapped further off, and so doesn't count as this defect's, lay 0.3 eV lower in the search.", "At charge −1, a start in which the vacancy or its H went to another place or bonding lay 0.3 eV lower in the search."], "note_on_the_runs": "A run of rough relaxations has up to four, with the time of all and the steps of the longest.", "run_times": ["rough r²SCAN relaxations of a search, in our DFT code, 14 runs (168 atoms): 60 to 441 s each on 8 vCPUs (AMD EPYC, Intel Xeon).", "relaxations with a learned potential, and not DFT, 2 runs (168 atoms): 6 to 8 s each on one shared H100.", "rough r²SCAN relaxations of a search, in our DFT code, 65 runs (168 atoms): 179 to 2,785 s each on 4 vCPUs (AMD EPYC, AMD EPYC 9755, Intel Xeon).", "r²SCAN relaxation and single point, in our DFT code, 4 runs (168 atoms): 196 to 1,052 s each on 8 vCPUs (AMD EPYC, AMD EPYC 9755, Intel Xeon).", "single points in HSE06, DD-PBE0, HISS, with the search for lower states, in our DFT code, 3 runs (168 atoms): 39 to 172 s each on one H100.", "HSE06 relaxation and single point, in our DFT code, 3 runs (168 atoms): 36 to 65 s each on one H100.", "single points in HSE06, DD-PBE0, HISS, with the search for lower states, in our DFT code, 2 runs (168 atoms): 38 to 54 s each on one H200.", "HSE06 relaxation and single point, in our DFT code, 2 runs (168 atoms): 23 to 30 s each on one H200.", "r²SCAN force constants by finite differences, in our DFT code, 3 runs (168 atoms): 243 to 385 s each on 8 vCPUs (AMD EPYC, AMD EPYC 9755).", "the molecule O₂ in each method, in our DFT code (2 atoms): 68 s on one H200.", "the molecule H₂ in each method, in our DFT code (2 atoms): 68 s on one H200.", "rough r²SCAN relaxations of a search, in our DFT code (168 atoms): 10 s on one H200.", "r²SCAN relaxation and single point, in our DFT code (168 atoms): 14 s on one H200.", "single points in r²SCAN, HSE06, DD-PBE0, HISS, with the search for lower states, in our DFT code (168 atoms): 137 s on one H200.", "single points in HSE06, with the search for lower states, in our DFT code (168 atoms): 41 s on one H200."]}